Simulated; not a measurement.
{"fragment": "PH2", "formula": "PH2", "face": "θ-CuAl₂(101)", "about": "Part of a network of reactions for the thermal atomic layer deposition of CuAl2 on itself. The slab was cut from the crystal at rev-vdW-DF2's lattice (a = 6.044, c = 4.870 Å), and is 6.3 Å thick, with its lowest 42% of atoms held and Al and Cu outermost. In rev-vdW-DF2 its surface energy is 20% above that of the lowest face that was tried, (001), at chemical potentials midway between those of the film's equilibria with its two neighbouring solids. In rev-vdW-DF2's tests of this slab with Cl, CO and an adatom, a finer k-mesh than the energies' moved an energy of adsorption by up to 0.03 eV (2.5%), a wider cell (where the site was the same) by 0.01 eV (1.1%), and more held layers by 0.11 eV (10.4%), where the percentages are of those energies' mean size. By rev-vdW-DF2's static energies this ending would take up more Al even at the film's Al-poor limit, so a lone fragment here binds to a face that would probably be partly covered. The film is taken to be this form of the crystal, though it may grow in another, or be amorphous.", "method": "Plane-wave PAW DFT. rev-vdW-DF2 made the structures and vibrations, from starts that learned potentials proposed, and r²SCAN+rVV10, optB88-vdW and RPBE are single points on those structures. optB88-vdW is close kin to rev-vdW-DF2, so their agreement shows little, and RPBE has no dispersion, so it binds large fragments too weakly. A star marks what is adsorbed. Each fragment is alone in its cell on a clean face, where a film that grows is crowded and rough. Energies are electronic, with no zero-point energy unless they say so. The slab is Al48Cu24, with its lowest 30 atoms held, in a cell of 1.41 nm² by 22.5 Å, with a dipole correction. Its k-mesh is 2×2 shifted for structures and 3×3 shifted for energies, which are extrapolated from a Gaussian smearing of 0.2 eV. Each energy had a search for lower electronic states. rev-vdW-DF2's also tested for a magnet, and the other methods have spin only where it found one. Free molecules and solids were relaxed in rev-vdW-DF2 too, in cells and meshes of their own, and each method has one cutoff for them and the slab. Atoms count as bonded within 1.22 times the sum of their covalent radii plus 0.1 Å, and hollows of different stacking aren't told apart. Wavenumbers are with the slab held still, so by the reduced mass the stretch of a bond to one of its atoms is too low, by up to about half where that atom is much the lighter.", "search": "The learned potential PET-MAD relaxed 32 starts, which were made by docking it at random sites. It then tried 16 changes to the lowest. Another learned potential relaxed 96 more starts. DFT relaxed 4 of the proposed structures.", "known_errors": ["Against 9 binding energies of H, O and small molecules on Ru, Rh and Ir, derived from measurements, the mean absolute error was 0.33 eV (29% of the mean size) in rev-vdW-DF2, 0.49 (43%) in r²SCAN+rVV10, 0.33 (29%) in optB88-vdW and 0.29 (25%) in RPBE. In rev-vdW-DF2, all of them were too strong. RPBE's error is mostly that of NH₃ and two alkanes, which it binds too weakly or not at all. In rev-vdW-DF2, 7 differences between them of over 0.2 eV (0.61 on average) were 25% off, and 100% had the right sign. So rev-vdW-DF2 missed our pass mark (0.2 eV and 25%, with differences under 50% off and 85% right in sign). Trends between faces are barely tested. No measured case had a halogen, a precursor or a large ligand, or was on Mo or a compound.", "A random 75 early fragments were searched again, about three times as hard and from another seed. In rev-vdW-DF2 that found a state over 0.1 eV lower (3% of a mean formation energy) in 6 of them, by at most 0.8 eV. The larger ones among them had had about 50 to 65 starts on PET-MAD, where later ones have 112."], "formation_energy_eV": {"reaction": "PH3(g) → PH2* + 0.5 H2(g)", "rev-vdW-DF2": -0.81, "r²SCAN+rVV10": -0.99, "optB88-vdW": -0.79, "RPBE": -0.4, "range": "0.59 eV, 79% of their mean size (0.20 eV without RPBE)", "signs": "agree"}, "in_rev-vdW-DF2": {"bonded": "P to 1 Al and 1 Cu", "bonds_to_the_slab_Å": {"P1–Cu(s)": [2.28], "P1–Al(s)": [2.36]}, "own_bonds_Å": {"P1–H2": 1.42, "P1–H3": 1.42}, "bader_charge_e": -0.55, "bader_charges_e": {"P1": 0.32, "H2": -0.44, "H3": -0.43}, "work_function_eV": {"clean": 4.6, "with_it": 4.38}, "d_band_centre_of_the_bonded_atoms_when_clean_eV": -3.3, "largest_move_of_a_slab_atom_Å": 0.39, "wavenumbers_cm-1": "65 201 270 364 403 505 1031 2319 2353", "poses_and_their_eV_above_it_on_the_structures_mesh": [["P to 1 Al and 1 Cu", 0.0], ["P to 1 Al and 1 Cu", 0.19], ["P to 2 Al", 0.31], ["P to 2 Al and 1 Cu", 0.33]], "structure_Å": "P1 0.00 0.00 1.62; H2 0.95 0.71 2.40; H3 -0.97 -0.30 2.61; Cu(s) 0.57 -1.20 -0.22; Al(s) -0.85 1.37 -0.10"}, "run_times": ["a search for a fragment's poses with the learned potential PET-MAD (75 atoms): 146 s on 16 vCPUs (AMD EPYC).", "relaxations with a learned potential, and not DFT (75 atoms): 11 s on one shared H100.", "rev-vdW-DF2 relaxation of a slab, 5 runs (72 to 75 atoms): 53 to 106 s each on 16 vCPUs (Intel Xeon).", "rev-vdW-DF2 single point on a slab, with a search for lower electronic states, 3 runs (72 to 75 atoms): 18 to 954 s each on 16 vCPUs (AMD EPYC, Intel Xeon).", "r²SCAN+rVV10 single point on a slab, with a search for lower electronic states, 2 runs (72 to 75 atoms): 152 to 353 s each on 16 vCPUs (Intel Xeon).", "optB88-vdW single point on a slab, with a search for lower electronic states, 2 runs (72 to 75 atoms): 28 to 81 s each on 16 vCPUs (AMD EPYC, Intel Xeon).", "RPBE single point on a slab, with a search for lower electronic states, 2 runs (72 to 75 atoms): 21 to 41 s each on 16 vCPUs (AMD EPYC).", "rev-vdW-DF2 force constants of an adsorbate by finite differences in the DFT code (75 atoms): 290 s on 16 vCPUs (Intel Xeon)."]}